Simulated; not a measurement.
{"formula": "La2NiMnO6", "space_group": "R-3", "property": "orbital make-up of the electronic states", "method": {"name": "r²SCAN+U (U = 2.4 eV on Ni and 1.7 eV on Mn), with Löwdin's projections of the states", "program": "our DFT code", "known_error": "In our tests on eleven compounds of Cr to Ni, VASP's U, which acts on other orbitals than our DFT code's, gave the d states 1 to 9 points more of the valence edge, in one made the lowest empty state another band's, and moved the d states' centre up by up to 0.4 eV and the anion's p down by up to 0.6 in the five where those were compared, while another choice of orbitals often changes a share by 10 to 60% of itself."}, "notes": ["Our DFT code projects the states on free atoms' orbitals, made orthogonal by Löwdin's method, and our own script averages over energy, so counts and shares are approximate.", "A shell's centre is the mean energy of the middle 80% of its filled states, over all its element's atoms, and its marks are the means around their 10% and 90% points. Its count includes its share of the bonds, so a formally empty shell has one too.", "What a shell has below the lowest energy that is counted, as in the 2s bands of N, O and F, is left out, so its count can be short.", "Energies are from the valence-band top, and states are counted down to −12 eV. A shell may have gaps between its marks, so its centre is a mean and needn't be a level. Weight in a distant band can pull a mark far out, and the centre too.", "The U lowers the filled states of the shell that it acts on and raises the empty ones, so these figures depend on its size.", "The shares of the highest filled and the lowest empty state are means over any states that are degenerate with them. Those within 0.3 eV can differ, since a flatter band nearby can outweigh that state.", "The rest of the states lies in shells that aren't named, such as most elements' outer s, or in no orbital, as between the atoms. Most metals' empty p shells aren't projected on, so their neighbours' counts and shares take in part of that weight.", "The d shell of La is wide enough to take in part of the neighbours' states, so its weight in the filled states can be too high.", "The f shell of La is empty in the free atom, so its count is mixed in from other states, and its weight in the filled states depends much on the projection.", "The remaining notes are on the crystal's structure and ground state.", "In our tests on oxides, the gap in r²SCAN with a U missed measured ones by 0.5 eV on average, and was about as often too wide as too narrow.", "r²SCAN+U can choose the wrong magnetic order, or give one to a crystal that really has none."], "structure": {"cell": {"a": 5.521, "c": 13.228}, "sites": [["La", "6c", 0, 0, 0.2501], ["Ni", "3a", 0, 0, 0], ["Mn", "3b", 0, 0, 0.5], ["O", "18f", 0.0127, 0.4462, 0.2483]], "relaxed_in": "r²SCAN+U (U = 2.4 eV on Ni and 1.7 eV on Mn)", "starting_structure": "a calculated one from the Open Quantum Materials Database"}, "values": {"filled_shells": {"La 5d": {"electrons_per_atom": 1.1, "centre_eV": -3.1, "lower_mark_eV": -5.2, "upper_mark_eV": -1.2}, "La 4f": {"electrons_per_atom": 0.2, "centre_eV": -2.2, "lower_mark_eV": -4.5, "upper_mark_eV": -1.0}, "Ni 3d": {"electrons_per_atom": 8.1, "centre_eV": -2.93, "lower_mark_eV": -5.4, "upper_mark_eV": -0.9}, "Mn 3d": {"electrons_per_atom": 4.8, "centre_eV": -4.08, "lower_mark_eV": -5.7, "upper_mark_eV": -1.3}, "O 2p": {"electrons_per_atom": 4.9, "centre_eV": -2.71, "lower_mark_eV": -5.2, "upper_mark_eV": -0.9}}, "shares_within_0.3_eV_of_the_valence_band_top_percent": {"O 2p": 74, "Ni 3d": 20, "Mn 3d": 2, "La 5d": 1, "the rest": 3}, "shares_within_0.3_eV_of_the_conduction_band_bottom_percent": {"Mn 3d": 50, "O 2p": 33, "La 4f": 2, "La 5d": 1, "Ni 3d": 1, "the rest": 13}, "shares_of_the_highest_filled_state_percent": {"O 2p": 75, "Ni 3d": 22, "La 5d": 1, "the rest": 2}, "shares_of_the_lowest_empty_state_percent": {"Mn 3d": 51, "O 2p": 30, "La 4f": 1, "Ni 3d": 1, "La 5d": 1, "the rest": 15}, "other_spins_edge_below_the_valence_band_top_eV": 0.61, "other_spins_edge_above_the_conduction_band_bottom_eV": 1.02, "top_and_bottom_have_opposite_spins": false}, "ground_state": {"method": "r²SCAN+U", "program": "our DFT code", "energy_above_hull_meV_per_atom": 0, "magnetic_order": "ferromagnetic"}, "run_times": {"this_property": ["Our DFT code, r²SCAN+U single point with density of states (10 atoms, 6×6×6 k-mesh, 13×13×13 k-mesh for the density of states, spin-polarised): 55 s on 16 vCPUs (AMD EPYC)."]}}